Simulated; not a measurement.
{"formula": "Hf2FeNiBi2", "space_group": "I-42d", "property": "orbital make-up of the electronic states", "method": {"name": "r²SCAN, with Löwdin's projections of the states", "program": "our DFT code", "known_error": "In our tests on 61 crystals, our DFT code and VASP agreed within 0.05 eV on a centre and 1 point on a share nine times in ten, but another choice of orbitals often changes a share by 10 to 60% of itself, and typically moves a centre by 0.1 eV, or by 0.3 for an early metal's d and 0.7 for a metal's p."}, "notes": ["Our DFT code projects the states on free atoms' orbitals, made orthogonal by Löwdin's method, and our own script averages over energy, so counts and shares are approximate.", "A shell's centre is the mean energy of the middle 80% of its filled states, over all its element's atoms, and its marks are the means around their 10% and 90% points. Its count includes its share of the bonds, so a formally empty shell has one too.", "Energies are from the valence-band top, and states are counted down to −12 eV, or −17 for Hf 5d, Bi 6s and Bi 6p. A shell may have gaps between its marks, so its centre is a mean and needn't be a level. Weight in a distant band can pull a mark far out, and the centre too.", "The shares of the highest filled and the lowest empty state are means over any states that are degenerate with them. Those within 0.3 eV can differ, since a flatter band nearby can outweigh that state.", "The rest of the states lies in shells that aren't named, such as most elements' outer s, or in no orbital, as between the atoms. Most metals' empty p shells aren't projected on, so their neighbours' counts and shares take in part of that weight.", "These states are calculated without spin–orbit coupling, which would split Bi 6p and Hf 5d.", "The remaining notes are on the crystal's structure and ground state.", "r²SCAN puts the magnetic metals Cr, Fe and Co too low in energy beside many of their compounds, so one that has been made can seem unstable, most of all where that element is among its competing phases."], "caution": "The crystal's structure or ground state is in some doubt; see the notes after the results.", "structure": {"cell": {"a": 6.181, "c": 12.339}, "sites": [["Hf", "8d", 0.2431, 0.25, 0.125], ["Fe", "4a", 0, 0, 0], ["Ni", "4b", 0, 0, 0.5], ["Bi", "8d", 0.7517, 0.25, 0.125]], "relaxed_in": "r²SCAN", "starting_structure": "a calculated one from the Open Quantum Materials Database"}, "values": {"filled_shells": {"Hf 5d": {"electrons_per_atom": 3.1, "centre_eV": -2.13, "lower_mark_eV": -6.6, "upper_mark_eV": -0.4}, "Fe 3d": {"electrons_per_atom": 7.2, "centre_eV": -0.9, "lower_mark_eV": -2.5, "upper_mark_eV": -0.3}, "Ni 3d": {"electrons_per_atom": 8.9, "centre_eV": -2.25, "lower_mark_eV": -3.5, "upper_mark_eV": -1.5}, "Bi 6s": {"electrons_per_atom": 1.6, "centre_eV": -11.73, "lower_mark_eV": -12.4, "upper_mark_eV": -9.4}, "Bi 6p": {"electrons_per_atom": 3.6, "centre_eV": -3.65, "lower_mark_eV": -5.6, "upper_mark_eV": -1.3}}, "shares_within_0.3_eV_of_the_valence_band_top_percent": {"Fe 3d": 61, "Hf 5d": 21, "Bi 6p": 8, "Ni 3d": 2, "the rest": 7}, "shares_within_0.3_eV_of_the_conduction_band_bottom_percent": {"Hf 5d": 43, "Fe 3d": 27, "Ni 3d": 17, "Bi 6p": 9, "the rest": 3}, "shares_of_the_highest_filled_state_percent": {"Fe 3d": 67, "Hf 5d": 14, "Bi 6p": 7, "Ni 3d": 3, "the rest": 8}, "shares_of_the_lowest_empty_state_percent": {"Hf 5d": 42, "Fe 3d": 27, "Ni 3d": 21, "Bi 6p": 8, "the rest": 3}}, "ground_state": {"method": "r²SCAN", "program": "our DFT code", "energy_above_hull_meV_per_atom": 69, "magnetic_order": "none"}, "notes_on_the_results": {"notes": ["The remaining notes are on the crystal's structure and ground state.", "Spin–orbit coupling narrows the gap in r²SCAN little, if at all. In our tests on such compounds of Pb, Bi or Po, that gap was typically 20 to 30% narrower than HSE06's, which may itself be too wide."]}, "run_times": {"this_property": ["Our DFT code, r²SCAN single point with density of states (12 atoms, 6×6×6 k-mesh, 10×10×10 k-mesh for the density of states): 58 s on 16 vCPUs (AMD EPYC)."]}}